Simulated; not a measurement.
{"formula": "W0.619Mo0.381S2", "space_group": "P6_3/mmc", "property": "random alloy", "of": {"alloy": "W1-xMoxS2", "x": 0.381}, "method": {"name": "r²SCAN+rVV10 on a special quasirandom cell of 126 atoms, at 0 K and without the entropy of mixing; the gap is HSE06's without spin–orbit coupling, self-consistent on one k-point, plus what a dense mesh adds in the end members, and with degenerate band edges averaged", "program": "The DFT code, and icet 4.0 for the arrangement", "known_error": "In our tests on 150 semiconductors to which it gave 1 to 4 eV, HSE06 missed the measured gap by 0.3 eV on average, and was up to about 1 eV too narrow in ionic ones; in 15 alloys, mostly of tetrahedral semiconductors, its bowing was 0.2 eV off on average."}, "notes": ["The distances are means over each shared site's 6 nearest atoms.", "The formation energy is relative to bcc Mo, bcc W and orthorhombic S₈.", "Our list of phases has no other structure of this formula, so none was compared.", "Coordinates of k are in the reciprocal axes of the conventional cell."], "structure": {"cell": {"a": 3.172, "c": 12.469}, "sites": [[{"W": 0.619, "Mo": 0.381}, "2c", "1/3", "2/3", 0.25], ["S", "4f", "1/3", "2/3", 0.6249]], "relaxed_in": "r²SCAN+rVV10", "starting_structure": "one between the relaxed WS2 and MoS2, both begun in the structure of WS2, which is a measured one from the Crystallography Open Database"}, "values": {"band_gap_eV": 1.54, "band_gap_with_spin_orbit_eV": 1.51, "gap_type": "indirect", "valence_top_at": "Γ", "conduction_bottom_at": "near k = (0.17, 0.17, 0)", "least_direct_gap_at_the_points_calculated_eV": 2.25, "gaps_to_the_conduction_edge_at_other_points_eV": {"K": 1.58}, "bowing_at_this_x_eV": 0.03, "end_members_gaps_in_this_structure_eV": {"WS2": 1.57, "MoS2": 1.47}, "mixing_energy_meV_per_atom": -1.6, "interaction_parameter_eV_per_shared_site": -0.02, "formation_energy_eV_per_atom": -0.947, "density_g_per_cm3": 6.56, "volume_Å3_per_atom": 18.11, "volume_above_vegards_law_percent": 0.0, "mean_nearest_neighbour_distances_Å": {"W–S": 2.4, "Mo–S": 2.41}}, "ground_state": {"method": "r²SCAN+rVV10", "program": "dft", "energy_above_hull_meV_per_atom": 0}, "notes_on_the_results": {"notes": ["The gap with spin–orbit coupling is HSE06's, less the 0.03 eV that the coupling takes from r²SCAN+rVV10's gap in this cell.", "The structure is the supercell's average, in WS2's symmetry, and the atoms lie up to 0.01 Å from its sites. A learned potential took the relaxation's first steps, and DFT finished it."]}, "run_times": {"this_property": ["r²SCAN+rVV10 single point, 5 runs (6 atoms): from 3 s (72 k-points) to 18 s (98 k-points, spin-polarised) on 4 vCPUs, summing to 55 s.", "r²SCAN+rVV10 relaxation, 4 runs (6 atoms): from 9 s (432 k-points, 4 steps) to 48 s (98 k-points, 11 steps) on 4 vCPUs (AMD EPYC), summing to 2.1 min.", "r²SCAN+rVV10 relaxation (126 atoms, 2×2×2 k-mesh, 6 steps): 17 min on 16 vCPUs (AMD EPYC).", "r²SCAN+rVV10 single point with band energies, 8 runs (6 atoms): from 6 s (98 k-points, bands at 8 k-points) to 11 s (98 k-points, bands at 21 k-points) on 4 vCPUs, summing to 63 s.", "r²SCAN+rVV10 single point with band energies (126 atoms, 1 k-point, bands at 5 k-points): 4.6 min on 16 vCPUs (AMD EPYC).", "r²SCAN+rVV10+SOC single point with band energies, 3 runs (6 atoms): from 15 s (72 k-points, bands at 10 k-points) to 31 s (21 k-points, bands at 3 k-points) on 4 vCPUs, summing to 76 s.", "r²SCAN+rVV10+SOC single point with band energies (126 atoms, 1 k-point, bands at 2 k-points): 27 min on 32 vCPUs (Intel Xeon).", "The learned potential PET-MAD, first guess at the structure, which DFT may not use (6 atoms): 11 s on 4 vCPUs (Intel Xeon).", "The learned potential PET-MAD, relaxations of the shaken end members, with the choice of their supercell (126 atoms): 30 s on 4 vCPUs (Intel Xeon).", "HSE06 single point with band energies, 4 runs (6 atoms, bands at 3 k-points): from 18 s to 28 s (both of those: 243 k-points) on 16 vCPUs (AMD EPYC), summing to 93 s.", "icet and the learned potential PET-MAD, search for a special quasirandom structure, and its relaxation to start DFT from (126 atoms): 36 s on 4 vCPUs (Intel Xeon).", "HSE06 single point with unfolded bands (126 atoms, 1 k-point, bands at 3 k-points): 33 min on 32 vCPUs (Intel Xeon).", "Together these used 38 vCPU-hours.", "Of these, the runs added for a random alloy's supercell used 38 vCPU-hours.", "Its runs, timed or not, include those on its pure end members."]}}